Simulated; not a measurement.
{"material": "amorphous SiO₂/largely crystalline HfO₂ with an oxide layer of 75% Ta and 25% Nb", "family": "dipole layers between amorphous silica and largely crystalline hafnia", "design": {"dopant": "Ta", "codopant": "Nb", "share": 25}, "added_cations_1e14_per_cm2": {"Nb": 1.81, "Ta": 5.44}, "method": "Learned potentials made this structure. NEP89 quenched the two films, and PET-MAD relaxed them, and then, with every mass set to 25 u, melted the middle of the stack at 5000 K, held it at 3200 K for 4.5 ps, cooled it to 1400 K in 9 ps and then to 100 K, and relaxed it. r²SCAN at 500 eV (PAW, Γ point, dipole correction) then relaxed it for up to 12 steps, towards 0.12 eV/Å. Atoms tagged 0 stayed where the potentials put them, and those tagged 2 moved as one body. The undoped stacks' and crystalline oxides' values were calculated beforehand in the DFT code, with the same PAW files. A threshold shift is the vacuum step of a blank, which is the same stack with a layer of HfO₂, less this stack's.", "check_against_measurements": "This method missed its check: for six elements, differences between mean shifts were 0.32 V off, where 0.25 was allowed and predicting no change gives 0.44. That supports a large change's direction, and not its size. The other quantities are unchecked. No measured shift was compared for Nb.", "limits": "There is no silicon channel, gate metal or fixed charge, and the layer was put at the interface by hand. The potentials have no explicit long-range electrostatics. PET-MAD's energies favour large dipoles more than r²SCAN's do, so it probably exaggerates differences between layers. The slab's free faces can set its gap. The melt's height is fixed by an assumed volume for each oxide, which the added thickness mostly repeats.", "note": "This is one small glass. Its step scatters from glass to glass by 0.6 to 1.2 V, depending on the layer, so only the mean of many is a prediction. A state's shares are as the DFT code divides it among the atoms, and another division would give other shares.", "zero_of_the_shifts": "The blank only adds HfO₂ to HfO₂, which should shift nothing, yet its vacuum step lies 0.26 ± 0.05 V from that of the stack with no layer, for an unknown cause. So the zero of these shifts is unsure by about that much, and those from the blank were mostly more negative than the measured ones. This layer's mean shift is negative from the blank and positive from the stack with no layer, so the calculation doesn't show which way it moves a threshold.", "threshold_shift_of_all_cells_V": {"mean": -0.196, "standard_error": 0.076, "cells": 127, "mean_from_the_stack_with_no_layer": 0.067}, "r2SCAN": {"vacuum_step_hafnia_less_silica_eV": -1.587, "slab_gap_eV": 3.291, "highest_filled_state_shares": {"O": 0.93, "Si": 0.0, "Hf": 0.02, "Nb": 0.02, "Ta": 0.03}, "lowest_empty_state_shares": {"O": 0.31, "Si": 0.0, "Hf": 0.01, "Nb": 0.43, "Ta": 0.25}, "threshold_shift_V": -0.34, "largest_force_left_eV_per_angstrom": 0.106, "dopants": {"Nb": {"effective_coordination_number": 3.75, "oxygen_bond_angstrom": 1.883, "share_of_its_oxygens_on_Si": 0.11, "share_of_its_oxygens_on_Hf": 0.44}, "Ta": {"effective_coordination_number": 4.94, "oxygen_bond_angstrom": 1.943, "share_of_its_oxygens_on_Si": 0.23, "share_of_its_oxygens_on_Hf": 0.36}}, "Si_O_Si_bridges": 45, "oxygens_on_one_Si": 6, "O_O_bonds": 0}, "structure_from_the_learned_potentials": {"cell_angstrom": [10.5, 10.5, 30.0], "elements": "O O O O Si O O Si Si Si O O Si O O O O Si Si O O O O O Si Si O Si O O O O O Si Si Si O Si Si Si Si O O O O O O Si O O O O O O O O O O Si Si Si O O Si O O Si O O O Si O O O O O Hf O O Hf O O O O Hf O O O O O O O Hf O Hf O Hf O O Hf O O Hf Hf Hf Hf O Hf Hf O O Hf O O Hf O O O O O O Hf Hf O Hf O O O O O Hf Hf Hf O O Hf O Hf O O Hf O O O Nb Ta Nb O O Ta O O O O Ta O O O O O O O O O O O O Ta O O Ta Ta", "tags": "1011010000011000100100010110010101111111100011011001010111101110100100012111122221221221111122111222111211122112121221212111211212122222122112221111111111111111111111111111", "positions_angstrom": [[2.4, 6.661, 10.407], [8.428, 9.501, 7.527], [0.172, 10.434, 10.356], [1.057, 6.383, 13.101], [6.46, 1.243, 6.051], [6.648, 6.812, 12.093], [7.334, 5.438, 5.768], [0.918, 10.482, 6.565], [5.293, 10.36, 8.296], [8.407, 6.592, 6.226], [3.147, 2.494, 6.134], [1.409, 2.63, 9.546], [6.361, 8.086, 11.107], [2.041, 4.934, 6.104], [6.105, 4.55, 8.018], [6.341, 0.931, 7.643], [5.421, 0.094, 9.889], [0.314, 2.493, 8.378], [7.405, 8.448, 8.223], [2.278, 9.439, 10.27], [0.814, 1.424, 7.288], [8.409, 8.034, 5.396], [5.873, 8.886, 7.834], [4.723, 5.47, 9.935], [0.693, 5.272, 6.972], [6.482, 0.343, 11.114], [6.069, 1.609, 12.049], [3.574, 0.929, 6.179], [9.287, 2.164, 8.771], [5.194, 2.992, 10.131], [3.861, 0.274, 7.655], [1.29, 9.675, 12.871], [2.281, 0.068, 5.667], [0.866, 9.291, 9.382], [0.959, 6.49, 14.727], [0.617, 5.034, 12.293], [4.101, 6.144, 12.348], [0.924, 6.495, 9.783], [8.777, 2.094, 10.336], [5.604, 5.798, 12.856], [1.489, 10.335, 11.413], [7.872, 6.982, 7.718], [10.147, 10.115, 5.617], [5.003, 0.852, 5.381], [6.51, 9.467, 11.955], [0.143, 7.904, 9.766], [0.218, 3.897, 7.637], [6.236, 3.089, 11.404], [2.025, 1.325, 11.72], [9.927, 5.966, 6.201], [1.153, 6.205, 8.2], [4.819, 7.928, 10.585], [7.592, 0.254, 5.391], [9.63, 7.936, 17.282], [3.555, 4.084, 8.145], [7.717, 3.269, 10.75], [2.924, 3.153, 17.578], [5.967, 4.256, 12.479], [1.178, 2.569, 11.141], [6.264, 4.364, 6.386], [3.945, 6.577, 10.785], [7.96, 0.706, 10.53], [0.09, 5.516, 10.804], [4.898, 4.13, 9.058], [10.064, 2.365, 11.317], [6.743, 2.852, 5.936], [3.355, 4.049, 6.519], [1.722, 3.899, 11.886], [0.94, 9.397, 7.769], [4.732, 4.597, 5.831], [8.635, 9.6, 5.918], [7.385, 8.27, 9.848], [4.556, 9.551, 22.804], [0.59, 0.799, 20.951], [0.293, 9.623, 19.071], [8.374, 4.393, 20.921], [9.74, 4.362, 19.389], [7.325, 0.805, 24.563], [2.027, 9.549, 22.597], [0.785, 2.551, 24.186], [7.324, 7.807, 24.575], [4.838, 7.94, 16.892], [7.324, 4.3, 24.57], [4.881, 4.305, 24.612], [4.343, 0.641, 19.272], [4.881, 7.799, 24.614], [4.56, 2.553, 22.798], [8.417, 7.756, 20.942], [8.337, 0.91, 20.921], [0.132, 2.584, 19.128], [3.126, 4.113, 20.598], [3.242, 7.727, 20.968], [6.03, 2.552, 24.192], [9.803, 9.551, 22.806], [4.316, 4.392, 18.817], [9.741, 4.37, 17.129], [6.757, 2.634, 20.496], [4.883, 0.804, 24.614], [7.276, 6.06, 22.614], [6.028, 9.551, 24.195], [2.645, 0.516, 15.063], [0.738, 7.843, 20.802], [9.676, 0.803, 19.452], [0.779, 6.052, 24.188], [1.711, 2.488, 20.498], [1.805, 9.61, 20.499], [3.198, 0.821, 21.002], [3.442, 7.802, 23.083], [6.024, 6.052, 24.195], [0.657, 4.313, 20.832], [1.05, 2.439, 15.718], [8.689, 7.803, 23.097], [2.238, 1.172, 18.837], [7.274, 9.553, 22.61], [6.984, 6.058, 20.415], [4.559, 6.054, 22.795], [10.137, 4.305, 24.617], [7.989, 2.895, 18.854], [2.078, 7.805, 24.561], [5.902, 7.802, 20.609], [9.805, 6.055, 22.802], [1.843, 6.058, 20.485], [6.995, 9.574, 20.46], [6.491, 1.556, 16.513], [3.445, 4.303, 23.08], [5.677, 9.614, 18.786], [5.865, 0.769, 20.717], [2.031, 2.554, 22.597], [3.146, 6.154, 18.936], [2.078, 4.299, 24.554], [4.43, 7.781, 19.166], [3.446, 0.802, 23.081], [8.692, 4.304, 23.095], [10.138, 0.803, 24.615], [9.807, 2.555, 22.803], [0.783, 9.549, 24.187], [8.386, 6.119, 18.812], [8.695, 0.803, 23.092], [2.078, 0.8, 24.551], [5.798, 4.431, 20.553], [9.769, 7.864, 19.426], [2.029, 6.058, 22.602], [10.136, 7.8, 24.619], [7.28, 2.558, 22.608], [5.565, 6.238, 16.336], [0.004, 3.852, 15.298], [5.651, 10.02, 16.401], [8.817, 2.832, 15.264], [3.17, 9.353, 19.048], [9.373, 9.814, 16.672], [0.912, 10.395, 16.677], [5.177, 2.519, 19.058], [10.233, 4.225, 13.415], [7.245, 4.672, 16.648], [8.737, 6.167, 16.816], [9.865, 6.256, 15.228], [9.116, 1.106, 17.385], [1.608, 7.903, 15.184], [5.206, 9.834, 14.783], [9.857, 9.78, 14.859], [4.126, 0.625, 17.146], [7.338, 7.128, 16.196], [8.394, 9.569, 19.026], [7.556, 9.685, 16.3], [5.567, 6.025, 14.457], [4.525, 4.849, 16.806], [5.716, 6.1, 18.652], [7.812, 2.734, 16.848], [1.524, 5.125, 15.377], [0.337, 6.086, 19.063], [2.374, 1.514, 16.916], [1.333, 9.762, 14.805]]}, "structure_after_r2SCAN": {"cell_angstrom": [10.5, 10.5, 30.0], "elements": "O O O O Si O O Si Si Si O O Si O O O O Si Si O O O O O Si Si O Si O O O O O Si Si Si O Si Si Si Si O O O O O O Si O O O O O O O O O O Si Si Si O O Si O O Si O O O Si O O O O O Hf O O Hf O O O O Hf O O O O O O O Hf O Hf O Hf O O Hf O O Hf Hf Hf Hf O Hf Hf O O Hf O O Hf O O O O O O Hf Hf O Hf O O O O O Hf Hf Hf O O Hf O Hf O O Hf O O O Nb Ta Nb O O Ta O O O O Ta O O O O O O O O O O O O Ta O O Ta Ta", "tags": "1011010000011000100100010110010101111111100011011001010111101110100100012111122221221221111122111222111211122112121221212111211212122222122112221111111111111111111111111111", "positions_angstrom": [[2.405, 6.665, 10.394], [8.428, 9.501, 7.527], [0.197, 10.427, 10.344], [1.104, 6.354, 13.036], [6.46, 1.243, 6.051], [6.662, 6.77, 12.036], [7.334, 5.438, 5.768], [0.918, 10.482, 6.565], [5.293, 10.36, 8.296], [8.407, 6.592, 6.226], [3.147, 2.494, 6.134], [1.42, 2.609, 9.534], [6.371, 8.069, 11.09], [2.041, 4.934, 6.104], [6.105, 4.55, 8.018], [6.341, 0.931, 7.643], [5.435, 0.083, 9.887], [0.314, 2.493, 8.378], [7.405, 8.448, 8.223], [2.318, 9.444, 10.21], [0.814, 1.424, 7.288], [8.409, 8.034, 5.396], [5.873, 8.886, 7.834], [4.727, 5.466, 9.933], [0.693, 5.272, 6.972], [6.499, 0.313, 11.112], [6.074, 1.579, 12.039], [3.574, 0.929, 6.179], [9.287, 2.164, 8.771], [5.197, 2.974, 10.11], [3.861, 0.274, 7.655], [1.337, 9.59, 12.785], [2.281, 0.068, 5.667], [0.88, 9.285, 9.371], [0.996, 6.443, 14.657], [0.632, 5.018, 12.233], [4.103, 6.137, 12.326], [0.931, 6.497, 9.771], [8.787, 2.067, 10.334], [5.611, 5.764, 12.79], [1.533, 10.32, 11.365], [7.872, 6.982, 7.718], [10.147, 10.115, 5.617], [5.003, 0.852, 5.381], [6.525, 9.437, 11.951], [0.155, 7.906, 9.771], [0.218, 3.897, 7.637], [6.238, 3.051, 11.379], [2.041, 1.307, 11.713], [9.927, 5.966, 6.201], [1.153, 6.205, 8.2], [4.826, 7.928, 10.572], [7.592, 0.254, 5.391], [9.627, 7.904, 17.146], [3.555, 4.084, 8.145], [7.722, 3.234, 10.742], [2.93, 3.095, 17.438], [5.958, 4.222, 12.444], [1.192, 2.547, 11.126], [6.264, 4.364, 6.386], [3.947, 6.582, 10.768], [7.983, 0.674, 10.54], [0.094, 5.493, 10.756], [4.898, 4.13, 9.058], [10.08, 2.341, 11.31], [6.743, 2.852, 5.936], [3.355, 4.049, 6.519], [1.744, 3.883, 11.854], [0.94, 9.397, 7.769], [4.732, 4.597, 5.831], [8.635, 9.6, 5.918], [7.398, 8.27, 9.841], [4.513, 9.507, 22.638], [0.556, 0.761, 20.788], [0.271, 9.588, 18.903], [8.341, 4.348, 20.762], [9.717, 4.318, 19.24], [7.282, 0.761, 24.397], [1.984, 9.505, 22.431], [0.742, 2.507, 24.02], [7.281, 7.763, 24.409], [4.839, 7.894, 16.78], [7.281, 4.256, 24.404], [4.838, 4.261, 24.446], [4.334, 0.595, 19.125], [4.838, 7.755, 24.448], [4.517, 2.509, 22.632], [8.382, 7.719, 20.78], [8.301, 0.876, 20.756], [0.113, 2.542, 18.966], [3.095, 4.061, 20.441], [3.206, 7.676, 20.799], [5.986, 2.508, 24.026], [9.76, 9.507, 22.64], [4.302, 4.328, 18.665], [9.736, 4.319, 16.995], [6.732, 2.579, 20.342], [4.839, 0.76, 24.448], [7.232, 6.016, 22.448], [5.985, 9.507, 24.029], [2.668, 0.471, 14.926], [0.712, 7.806, 20.64], [9.653, 0.771, 19.302], [0.736, 6.008, 24.022], [1.686, 2.448, 20.334], [1.777, 9.578, 20.328], [3.164, 0.78, 20.837], [3.398, 7.758, 22.917], [5.981, 6.008, 24.029], [0.623, 4.272, 20.676], [1.044, 2.375, 15.584], [8.645, 7.759, 22.931], [2.216, 1.121, 18.681], [7.231, 9.509, 22.444], [6.956, 6.01, 20.264], [4.515, 6.01, 22.629], [10.094, 4.261, 24.451], [7.975, 2.844, 18.704], [2.035, 7.761, 24.395], [5.871, 7.755, 20.455], [9.761, 6.011, 22.636], [1.816, 6.014, 20.314], [6.972, 9.526, 20.301], [6.488, 1.497, 16.358], [3.401, 4.259, 22.914], [5.675, 9.57, 18.637], [5.831, 0.711, 20.581], [1.988, 2.51, 22.431], [3.142, 6.092, 18.781], [2.035, 4.255, 24.388], [4.406, 7.729, 19.016], [3.403, 0.758, 22.915], [8.649, 4.26, 22.929], [10.094, 0.759, 24.449], [9.764, 2.511, 22.637], [0.74, 9.505, 24.021], [8.377, 6.087, 18.672], [8.652, 0.759, 22.926], [2.034, 0.756, 24.385], [5.77, 4.38, 20.404], [9.748, 7.826, 19.281], [1.985, 6.014, 22.436], [10.092, 7.756, 24.453], [7.237, 2.514, 22.442], [5.582, 6.171, 16.248], [0.004, 3.799, 15.192], [5.647, 9.926, 16.279], [8.808, 2.795, 15.117], [3.167, 9.31, 18.903], [9.376, 9.77, 16.537], [0.927, 10.361, 16.557], [5.177, 2.464, 18.909], [10.215, 4.226, 13.33], [7.266, 4.64, 16.52], [8.737, 6.129, 16.684], [9.889, 6.246, 15.124], [9.102, 1.071, 17.221], [1.672, 7.838, 15.13], [5.184, 9.707, 14.672], [9.899, 9.718, 14.736], [4.139, 0.567, 17.002], [7.333, 7.099, 16.094], [8.381, 9.535, 18.872], [7.563, 9.642, 16.155], [5.602, 5.993, 14.386], [4.567, 4.747, 16.662], [5.714, 6.047, 18.508], [7.804, 2.672, 16.698], [1.529, 5.063, 15.301], [0.322, 6.045, 18.898], [2.387, 1.454, 16.757], [1.369, 9.686, 14.702]]}, "run_times": ["melt and quench of 2 cells with the learned potential PET-MAD, 64 runs (172 atoms): 3,466 to 6,627 s each on 4 vCPUs (AMD EPYC, Intel Xeon).", "r²SCAN relaxation, 128 runs (172 atoms): 137 to 808 s each on 16 vCPUs (AMD EPYC, Intel Xeon).", "HSE06 single point, 4 runs (172 atoms): 474 to 618 s each on 16 vCPUs (AMD EPYC)."]}